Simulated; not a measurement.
{"formula": "Cu2BeGeS4", "space_group": "I-42m", "property": "spin–orbit splittings at the band edges", "method": {"name": "r²SCAN with spin–orbit coupling", "program": "dft", "known_error": "In our tests on 11 semiconductors with no atom heavier than tellurium, r²SCAN's split-off energies were typically 5% under the measured ones (in Carrier and Wei, arXiv:cond-mat/0403409), while its gaps are usually too narrow, and its spin splittings have had only one test against measurement (Sakano et al., arXiv:1205.3005)."}, "notes": ["The bands, and so the gap, were made self-consistent with spin–orbit coupling, with no atom moved.", "Coordinates of k are in the reciprocal axes of the conventional cell.", "The remaining notes are on the crystal's structure and ground state.", "r²SCAN puts Cu's and Ag's filled d levels too high, so such a compound's gap is typically 0.6 to 1.1 eV too narrow, and can close."], "values": {"r²SCAN_gap_without_the_coupling_eV": 0.69, "r²SCAN_gap_with_the_coupling_eV": 0.68, "valence_top_at": "Γ", "conduction_bottom_at": "zone-boundary point k = (0.5, 0.5, 0)", "valence_spin_splitting_meV": 0, "valence_spin_splitting_coefficient_α_eV_Å": "under 0.05", "conduction_spin_splitting_meV": 0, "conduction_spin_splitting_coefficient_α_eV_Å": "under 0.05"}, "structure": {"cell": {"a": 5.072, "c": 10.664}, "sites": [["Cu", "4d", 0, 0.5, 0.25], ["Be", "2a", 0, 0, 0], ["Ge", "2b", 0, 0, 0.5], ["S", "8i", 0.2399, 0.2399, 0.1198]], "relaxed_in": "r²SCAN", "starting_structure": "a calculated one, made by putting other elements into a structure from the Materials Project or the Crystallography Open Database and relaxing it with the learned potential PET-OMat"}, "ground_state": {"method": "r²SCAN", "program": "dft", "energy_above_hull_meV_per_atom": 26, "magnetic_order": "none"}, "notes_on_the_results": {"notes": ["Without the coupling, neither edge is a threefold level that lies clear of the other bands, so no split-off energy is given.", "Spins at the valence edge: the band's two branches lie within 1 meV of each other. Near Γ they have no splitting that is linear in k, or one with a coefficient under 0.05 eV Å.", "Spins at the conduction edge: the band's two branches lie within 1 meV of each other. Near the zone-boundary point k = (0.5, 0.5, 0) they have no splitting that is linear in k, or one with a coefficient under 0.05 eV Å."]}, "run_times": {"this_property": ["r²SCAN+SOC single point with band energies (8 atoms, 128 k-points, with a search for the band edges): 39 s on 16 vCPUs (AMD EPYC)."]}}